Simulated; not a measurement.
{"property": "capture of carriers at a defect's level", "host": "wurtzite ZnO", "formula": "ZnO", "space_group": "P6_3mc", "defect": "N on a site of O next to N on a site of O", "symbol": "N_O–N_O", "level": "(0/-1)", "series": ["Capture at the levels of N_O–N_O in wurtzite ZnO", "Capture at the (0/-1) level of N_O in wurtzite ZnO, alone and with a neighbouring defect"], "method": "Every value is calculated by DFT, and not measured, in our plane-wave PAW DFT code. Each is under its method's name: the screened hybrid HSE06; DD-r²SCAN, which is r²SCAN with a share of 1/ε∞ = 0.229 of unscreened exact exchange; the middle-range hybrid HISS; or plain r²SCAN, whose gap is too narrow. The cell has 140 sites, on r²SCAN's lattice, with one mean-value k-point and smooth cutoffs centred on 510 eV (HSE06 and HISS) and 540 eV (DD-r²SCAN and r²SCAN). Each charge's start came from a search of many sites, shapes and spins in r²SCAN and HSE06, on an earlier build. HSE06 relaxed those starts. To find two states that a downhill path joins, one charge's structure is then given the other charge and relaxed. Each method relaxed both states at those spins, and followed each along the line through the minima, with closed shells kept unpolarised. Lower electronic states were searched for at both minima's structures, and not at the other points. The points take a looser SCF tolerance than the default, which moved a test's energy by under 0.2 meV. Where the carrier leaves its orbital on the defect, the difference of the two curves is extended as a straight line. Levels have Kumagai and Oba's correction (Phys. Rev. B 89, 195205), and count from that method's own band edges. The ions beyond the cell are added, as a second vibration that a point charge displaces, to the relaxation energies, Huang–Rhys factors, light, barriers and cross-sections. Cross-sections follow Alkauskas, Yan and Van de Walle (Phys. Rev. B 90, 075202), on each method's anharmonic curves. All take HSE06's electron–phonon coupling with the bands within 26 meV of the edge, uncorrected for the cell's charge, and a point charge's Sommerfeld factor at HSE06's harmonic mean mass. That analysis is by our own code. There is no spin–orbit coupling, dispersion term, vibrational entropy or narrowing of the gap by vibrations.", "lab_check": {"result": "This kind missed most of the marks that were set before it was compared with measurements. Only its levels passed. The figures are HSE06's, mostly for Si, Ge and GaN, and no gate oxide or silicon nitride was checked.", "levels": "Passed in HSE06 and DD-r²SCAN, and missed in the other two. 55 of 57 were found, and missed by 0.13 eV on average (10% of the gap), and by up to 0.67. DD-r²SCAN's missed by 0.13, HISS's by 0.18 and r²SCAN's by 0.28. Differences within a host missed by 0.14 eV, which is 90% of their mean size, though those over 0.2 eV had the right sign in 93% of pairs. The only three in oxides (Ga₂O₃ and ZnO) were all about 0.4 eV too shallow (34 to 71% of their depth). HSE06's gaps of GaN and AlN are 8% too narrow, and the other hybrids' 5 to 16% too wide. Oxides' gaps may be further off.", "relaxation_energies": "Missed. 20 were too large by 0.17 eV on average (53% of the measured mean), as an offset and not a factor, and the other hybrids' were larger still. In GaN about 0.07 eV of that comes from how the measured ones are defined. Changes within a host were good to 28%, and those over 0.1 eV had the right sign in 96% of pairs. Ten phonon energies were 37% too low, largely as they leave out the ions beyond the cell.", "light": "Missed. All 16 energies were too low, by 0.45 eV on average (17%; DD-r²SCAN's missed by 12% and HISS's by 11%) and by up to 1.3 in ZnO, though changes over 0.2 eV within a host all had the right sign. Ten widths in GaN were within 11% on average, but their order was unreliable.", "cross_sections": "Missed badly. 30 of 44 got a value. The 16 that release under three times their relaxation energy were off by a median factor of 10, and by up to 10⁵. The other 14 were off by a median factor of about 6,000, and by up to 10¹⁰ or more, nearly all too low, as were all 7 at attractive centres.", "barriers": "Missed. The cross-sections' own had a value for only 11, which missed by 0.02 eV on average, or as much as their size. Of the 16 classical barriers on the curves, 8 were under 0.1 eV, and the rest were 0.12 to 2.3 eV. So a high barrier or a small cross-section here doesn't show that the real capture is slow."}, "known_error": "A random sample, of 69 levels of 25 defects, was repeated in HSE06 in a cell about twice as large, at one k-point. In gaps over 2 eV the levels moved by 0.3% of the gap on average, the relaxation energies by 1.5% of their mean and the barriers by 5% of theirs. In narrower gaps those were 1.3%, 7% and 27%, the last mostly in a few cases. Cross-sections typically moved under twofold, but at worst by over 10⁵ (in Ge). By the later, fuller set of those repeats, about one in nine distances between the minima, and one in seven Huang–Rhys factors, moved by 10% or more. Searching 26 crossings in all coordinates changed their barriers by about 20% of their mean, and lowered 5 by over 0.1 eV. In a small cell, VASP's HSE06 repeated 172 sums of the two relaxation energies to 0.3% of their mean in the wider gaps, and to 0.5% in the narrower. In one more it ended in another electronic state, and was 55% higher. A barrier that rests on an extended curve is rough. Searching 61 defects again, with three times the random moves, found a lower state at 7 of their 183 stable charges (4%).", "definitions": "Q is the mass-weighted distance along the straight line from the higher charge's minimum (x = 0) to the lower's (x = 1). A charge's relaxation energy is its energy at the other's structure above its own minimum. Its phonon energy is from the cell's curvature along Q about that minimum, and its Huang–Rhys factor counts the phonons in its relaxation. A barrier on the curves is the least classical energy at which the two states meet, with the carrier at its band's edge. Tunnelling or a crossing off the line can make a real activation energy far lower, and a repulsive centre's field adds to it. Marcus's is (released − λ)²/4λ, for the mean relaxation energy λ, where the two are within twofold. A capture is inverted if it releases more than the final charge's relaxation energy. Light's energies are vertical ones, between the level and that band's edge. They're given where they lie in the gap and both charges keep the carrier on the defect, and don't show that it glows. A width is at half height, for a Gaussian. It takes one vibration along the line for all those in the cell, and so is narrower than they would give wherever soft and stiff ones both take part. A cross-section is for direct capture by many phonons alone, into one final structure, and is the coefficient over √(3kT/m), with the density-of-states mass. It leaves out capture through excited or hydrogen-like states, other vibrations, Auger capture and light, so a real one can be far larger. The carrier is taken to be in its band, though many oxides trap holes by themselves. A host's atom between the sites, with an empty site beside it, has sometimes just swung aside by about 1 Å, with its bonds whole. A small v is a vacancy.", "notes_with_values_in_HSE06_unless_they_name_another_method": ["Some of these results are doubtful; see the notes after them."], "band_gap_eV": {"HSE06": 2.54, "DD-r²SCAN": 3.35, "HISS": 3.46, "r²SCAN": 1.26}, "level_above_valence_band_eV": {"HSE06": 1.17, "DD-r²SCAN": 1.74, "HISS": 1.82, "r²SCAN": 0.43}, "distance_between_the_minima_u½Å": {"HSE06": 2.3, "DD-r²SCAN": 2.37, "HISS": 2.28, "r²SCAN": 1.61}, "longest_move_of_an_atom_Å": {"HSE06": 0.11, "DD-r²SCAN": 0.12, "HISS": 0.13, "r²SCAN": 0.07}, "part_of_each_relaxation_energy_from_ions_beyond_the_cell_eV": 0.21, "states": [{"charge": 0, "net_spin_μB": 2, "structure_in_HSE06": "One N lies on a 4-fold site of O, with 4 Zn at 1.96 to 2.07 Å. One N lies on a 4-fold site of O, with 4 Zn at 1.94 to 2.00 Å. Those two atoms are 3.07 Å apart.", "relaxation_is_a_rough_one_from_an_extended_curve_in": "r²SCAN", "relaxation_energy_eV": {"HSE06": 0.59, "DD-r²SCAN": 0.66, "HISS": 0.76, "r²SCAN": 0.3}, "phonon_energy_meV": {"HSE06": 25, "DD-r²SCAN": 26, "HISS": 29, "r²SCAN": 18}, "Huang_Rhys_factor": {"HSE06": 18.0, "DD-r²SCAN": 21.0, "HISS": 22.0, "r²SCAN": 7.9}}, {"charge": -1, "net_spin_μB": 1, "structure_in_HSE06": "One N lies on a 4-fold site of O, with 4 Zn at 1.93 to 1.96 Å. One N lies on a 4-fold site of O, with 4 Zn at 1.93 to 1.96 Å. Those two atoms are 3.10 Å apart.", "relaxation_energy_eV": {"HSE06": 0.66, "DD-r²SCAN": 0.73, "HISS": 0.81, "r²SCAN": 0.38}, "phonon_energy_meV": {"HSE06": 27, "DD-r²SCAN": 28, "HISS": 33, "r²SCAN": 24}, "Huang_Rhys_factor": {"HSE06": 20.0, "DD-r²SCAN": 21.0, "HISS": 21.0, "r²SCAN": 10.0}}], "electron_capture": {"reaction": "N_O–N_O(0) + e⁻ → N_O–N_O(-1)", "centre": "neutral", "energy_released_eV": {"HSE06": 1.38, "DD-r²SCAN": 1.6, "HISS": 1.64, "r²SCAN": 0.82}, "barrier_rests_on_an_extended_curve_in": "HISS", "Marcus's_barrier_eV": {"HSE06": 0.22, "DD-r²SCAN": 0.3, "HISS": 0.24, "r²SCAN": 0.17}, "emitted_light_eV": {"HSE06": 0.71, "DD-r²SCAN": 0.88, "HISS": 0.83, "r²SCAN": 0.44}, "its_width_at_0_K_eV": {"HSE06": 0.39, "DD-r²SCAN": 0.4, "HISS": 0.42, "r²SCAN": 0.33}, "absorbed_light_that_frees_the_carrier_eV": {"HSE06": 1.97, "DD-r²SCAN": 2.27, "HISS": 2.4}, "doubts_on_the_cross_section": "The coupling along the line is very weak, as it is where symmetry forbids it, so other vibrations, or a band just past the edge, may carry the capture.", "direct_multiphonon_cross_section_at_300_K_cm²": {"HSE06": 5.2e-20, "DD-r²SCAN": 1e-20, "HISS": 1.5e-20, "r²SCAN": 3.3e-19}, "its_range_among_the_hybrids_in_decades": 0.7, "in_HSE06": {"coupling_eV_per_u½Å": 0.0023, "coupling_taken_at": "N_O–N_O(0)", "Sommerfeld_factor_at_300_K": 1.0, "coefficient_at_300_K_cm³_per_s": 1.2e-12, "cross_section_cm²": {"150 K": 1.3e-20, "450 K": 1.4e-19}, "its_activation_energy_near_300_K_eV": 0.06}}, "hole_capture": {"reaction": "N_O–N_O(-1) + h⁺ → N_O–N_O(0)", "centre": "attractive", "energy_released_eV": {"HSE06": 1.17, "DD-r²SCAN": 1.74, "HISS": 1.82, "r²SCAN": 0.43}, "barrier_rests_on_an_extended_curve_in": "HSE06, DD-r²SCAN, HISS and r²SCAN", "barrier_on_the_curves_eV": {"r²SCAN": 0.02}, "Marcus's_barrier_eV": {"HSE06": 0.12, "DD-r²SCAN": 0.39, "HISS": 0.34, "r²SCAN": 0.01}, "emitted_light_eV": {"HSE06": 0.58, "DD-r²SCAN": 1.08, "HISS": 1.06}, "its_width_at_0_K_eV": {"HSE06": 0.35, "DD-r²SCAN": 0.37, "HISS": 0.41}, "absorbed_light_that_frees_the_carrier_eV": {"HSE06": 1.83, "DD-r²SCAN": 2.47, "HISS": 2.63, "r²SCAN": 0.82}, "doubts_on_the_cross_section": "An attractive centre often captures much faster through its hydrogen-like states. A value over 2.5e-14 cm² passes what s-wave scattering allows at 300 K, so it only shows that the capture is very fast.", "direct_multiphonon_cross_section_at_300_K_cm²": {"HSE06": 5.7e-15, "DD-r²SCAN": 4e-18, "HISS": 1.5e-17, "r²SCAN": 1.2e-13}, "its_range_among_the_hybrids_in_decades": 3.2, "in_HSE06": {"coupling_eV_per_u½Å": 0.029, "coupling_taken_at": "N_O–N_O(0)", "Sommerfeld_factor_at_300_K": 15.0, "coefficient_at_300_K_cm³_per_s": 5.1e-08, "cross_section_cm²": {"150 K": 4.5e-15, "450 K": 8.4e-15}, "its_activation_energy_near_300_K_eV": 0.02}}, "agreement_between_methods": {"the_level_lies": {"in the gap's lower half": "HSE06 and r²SCAN", "in the gap's upper half": "DD-r²SCAN and HISS"}, "the_lower_barrier_on_the_curves_is": {"neither, within 0.05 eV or both too high": "HSE06", "the electron's": "DD-r²SCAN and HISS", "the hole's": "r²SCAN"}, "the_electron's_capture_is": {"inverted": "HSE06, DD-r²SCAN, HISS and r²SCAN"}, "the_hole's_capture_is": {"inverted": "HSE06, DD-r²SCAN, HISS and r²SCAN"}, "range_of_λ_among_the_hybrids_as_percent_of_its_mean": 22}, "atoms_in_HSE06": {"bonds_and_near_distances_that_change_most_Å_from_0_to_-1": ["Zn7–N1 2.073 → 1.941", "Zn6–N1 2.033 → 1.941", "O3–Zn7 1.953 → 2.017", "Zn6–O4 1.952 → 2.003", "Zn3–N2 2.001 → 1.951", "Zn7–O2 1.954 → 2.003"], "columns": "atom | place at x = 0, in Å from the defect's middle | move to x = 1, in Å | moments at x = 0 and 1, in μB | Bader charges likewise", "nearest_atoms": ["N1 | -0.79 -0.45 1.23 | -0.04 -0.04 0.08 | 0.75 0.35 | -1.16 -1.39", "N2 | 0.79 0.45 -1.23 | -0.06 -0.03 0.04 | 0.56 0.35 | -1.26 -1.39", "Zn1 | 0.76 2.29 -0.61 | -0.01 -0.04 0.01 | 0.02 0.01 | 1.26 1.25", "Zn2 | 2.37 -0.50 -0.62 | -0.04 0.01 0.01 | 0.02 0.01 | 1.26 1.25", "Zn3 | -0.90 -0.50 -0.72 | 0.01 -0.02 0.09 | 0.11 0.08 | 1.24 1.21", "Zn4 | 0.81 0.42 1.94 | -0.06 0.00 0.00 | 0.04 0.01 | 1.27 1.25", "Zn5 | 0.69 0.39 -3.23 | 0.00 0.00 0.07 | 0.07 0.04 | 1.28 1.25", "Zn6 | -2.50 0.38 1.96 | 0.07 0.07 -0.05 | 0.07 0.03 | 1.28 1.25", "Zn7 | -0.89 -2.37 2.00 | 0.06 0.04 -0.09 | 0.09 0.03 | 1.29 1.25", "O1 | -2.46 2.24 1.34 | -0.04 0.10 0.00 | 0.04 0.00 | -1.29 -1.31", "O2 | -2.48 -3.29 1.34 | 0.01 -0.04 0.01 | 0.01 0.00 | -1.30 -1.31", "O3 | -0.87 -2.36 3.96 | 0.01 -0.02 -0.03 | 0.01 0.01 | -1.30 -1.30", "O4 | -4.12 -0.52 1.33 | 0.01 0.03 0.01 | 0.00 0.00 | -1.31 -1.31"]}, "curves_in_HSE06": {"columns": "x | Q in u½Å | the cell's energy in eV above its own minimum, of N_O–N_O(0) | of N_O–N_O(-1). Brackets mark a point that the curve leaves out, as one charge's electrons are changing their state there or before it, and a dash one that wasn't obtained.", "points": ["-2.64 | -6.07 | 2.589 | –", "-1.92 | -4.41 | 1.393 | (3.400)", "-1.25 | -2.87 | 0.596 | 2.194", "-0.60 | -1.38 | 0.139 | 1.142", "0.00 | 0.00 | 0.000 | 0.456", "0.25 | 0.57 | 0.024 | 0.258", "0.50 | 1.15 | 0.096 | 0.116", "0.75 | 1.72 | 0.217 | 0.029", "1.00 | 2.30 | 0.383 | 0.000", "1.55 | 3.56 | (0.822) | 0.142", "2.13 | 4.88 | – | 0.601", "2.72 | 6.24 | – | 1.396", "3.35 | 7.69 | – | 2.589"]}, "host_crystal": {"primitive_cell_Å": ["3.2354 0.0000 0.0000", "-1.6177 2.8020 0.0000", "0.0000 0.0000 5.2115"], "supercell_matrix": [[2, 4, -1], [1, -3, -1], [-4, -3, -1]], "nearest_image_Å": 12.4, "means_over_directions_in_r²SCAN": {"optical_permittivity": 4.36, "static_permittivity": 9.08, "mean_longitudinal_optical_phonon_meV": 70}, "masses_of_one_band_and_valley_in_HSE06": {"electron": {"density_of_states": 0.25, "harmonic_mean": 0.25}, "hole": {"density_of_states": 1.7, "harmonic_mean": 0.7}}}, "notes_on_the_results": {"notes_with_values_in_HSE06_unless_they_name_another_method": ["N_O–N_O(0) is never the lowest charge (a negative U), by at least 0.64 eV: +2 and -1 are equal at 1.81 eV from the valence band's edge.", "In DD-r²SCAN and HISS a second electron changes its orbital between the two states, so a real capture probably passes through an excited state."]}, "run_times": ["HSE06 relaxation and search for lower electronic states in our DFT code, 3 runs (140 atoms): 25 to 38 s each on one H100.", "HSE06 in our DFT code: both charges' relaxations, the points of both curves, and the searches for lower electronic states (140 atoms): 233 s on one H100.", "HSE06 relaxation of the perfect supercell, and band edges in the primitive cell, in our DFT code (140 atoms): 13 s on one H200.", "HSE06 electron–phonon couplings with the band edges in our DFT code (140 atoms): 83 s on one H100.", "DD-r²SCAN in our DFT code: both charges' relaxations, the points of both curves, and the searches for lower electronic states (140 atoms): 329 s on one H100.", "DD-r²SCAN relaxation of the perfect supercell, and band edges in the primitive cell, in our DFT code (140 atoms): 17 s on one H200.", "HISS in our DFT code: both charges' relaxations, the points of both curves, and the searches for lower electronic states (140 atoms): 459 s on one H100.", "HISS relaxation of the perfect supercell, and band edges in the primitive cell, in our DFT code (140 atoms): 26 s on one H200.", "r²SCAN in our DFT code: both charges' relaxations, the points of both curves, and the searches for lower electronic states (140 atoms): 1,265 s on 32 vCPUs (AMD EPYC 9755).", "r²SCAN relaxation of the perfect supercell, and band edges in the primitive cell, in our DFT code (140 atoms): 12 s on 32 vCPUs (AMD EPYC)."]}